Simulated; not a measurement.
{"formula": "MnPd12Au3", "space_group": "P4/mmm", "property": "orbital make-up of the electronic states", "method": {"name": "r²SCAN, with Löwdin's projections of the states", "program": "our DFT code", "known_error": "In our tests on 61 crystals, our DFT code and VASP agreed within 0.05 eV on a centre and 1 point on a share nine times in ten, but another choice of orbitals often changes a share by 10 to 60% of itself, and typically moves a centre by 0.1 eV, or by 0.3 for an early metal's d and 0.7 for a metal's p."}, "notes": ["Our DFT code projects the states on free atoms' orbitals, made orthogonal by Löwdin's method, and our own script averages over energy, so counts and shares are approximate.", "A shell's centre is the mean energy of the middle 80% of its filled states, over all its element's atoms, and its marks are the means around their 10% and 90% points. Its count includes its share of the bonds, so a formally empty shell has one too.", "Energies are from the Fermi level, and states are counted down to −12 eV. A shell may have gaps between its marks, so its centre is a mean and needn't be a level. Weight in a distant band can pull a mark far out, and the centre too.", "Densities of states are of both spins, and are converged to about 5%, except beside narrow peaks and in dips. Those at the Fermi level are averaged over about 0.1 eV, so beside a steep edge they take in its tail.", "The rest of the states lies in shells that aren't named, such as most elements' outer s, or in no orbital, as between the atoms. Most metals' empty p shells aren't projected on, so their neighbours' counts and shares take in part of that weight.", "These states are calculated without spin–orbit coupling, which would split Au 5d.", "The remaining notes are on the crystal's structure and ground state.", "r²SCAN can give a metal moments that are too large, or that the real one lacks, and can choose the wrong order."], "values": {"filled_shells": {"Mn 3d": {"electrons_per_atom": 5.4, "centre_eV": -2.83, "lower_mark_eV": -4.6, "upper_mark_eV": -1.0}, "Pd 4d": {"electrons_per_atom": 9.3, "centre_eV": -2.39, "lower_mark_eV": -4.7, "upper_mark_eV": -0.5}, "Au 5d": {"electrons_per_atom": 9.7, "centre_eV": -4.01, "lower_mark_eV": -5.3, "upper_mark_eV": -1.2}}, "states_at_the_fermi_level_per_eV_per_atom": 0.92, "mean_states_per_eV_per_atom_in_ranges_from_the_fermi_level": {"−1.5 to 0 eV": 1.77, "−0.3 to 0 eV": 1.14, "0 to 0.3 eV": 0.71, "0 to 1.5 eV": 0.37}, "shares_at_the_fermi_level_percent": {"Pd 4d": 85, "Au 5d": 3, "Mn 3d": 1, "the rest": 10}, "states_at_the_fermi_level_per_eV_per_atom_of_its_element": {"Mn 3d": 0.14, "Pd 4d": 1.04, "Au 5d": 0.16}}, "structure": {"cell": {"a": 3.944, "c": 15.823}, "sites": [["Mn", "1a", 0, 0, 0], ["Pd", "1c", 0.5, 0.5, 0], ["Pd", "1d", 0.5, 0.5, 0.5], ["Pd", "2h", 0.5, 0.5, 0.2469], ["Pd", "4i", 0, 0.5, 0.1204], ["Pd", "4i", 0, 0.5, 0.3739], ["Au", "1b", 0, 0, 0.5], ["Au", "2g", 0, 0, 0.2477]], "relaxed_in": "r²SCAN", "starting_structure": "a calculated one from the Alexandria database"}, "ground_state": {"method": "r²SCAN", "program": "our DFT code", "energy_above_hull_meV_per_atom": 1, "magnetic_order": "ferromagnetic"}, "notes_on_the_results": {"notes": ["Within 1.5 eV of the Fermi level the density of states, per eV and atom and averaged over about 0.1 eV, is highest (2.06) at −0.55 eV. Within 1.5 eV of the Fermi level it is lowest (0.21) at +0.65 eV."]}, "run_times": {"this_property": ["Our DFT code, r²SCAN single point with density of states, 2 runs (16 atoms, 1,445-point k-mesh for the density of states, spin-polarised): 61 s (243 k-points) and 2.9 min (784 k-points) on 16 vCPUs (AMD EPYC)."]}}